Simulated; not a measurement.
{"formula": "TlUS3", "space_group": "Pm-3m", "property": "magnetic ordering temperature, exchange couplings and magnons", "method": {"name": "r²SCAN linear response, with a classical Monte Carlo", "program": "The DFT code and UppASD 6.0.2", "known_error": "Our tests had too few crystals with such spins to give its error."}, "notes": ["The spins are turned slightly, with all the electrons free to relax, and the energy is mapped on E = −Σ J e·e over pairs of unit vectors, so a positive J favours parallel spins.", "The response is on a k-mesh of 64 points, with 112 empty bands and a smearing of 0.05 eV.", "The Curie–Weiss temperature is much rougher than an ordering temperature, and can have the wrong sign where couplings compete.", "With the same couplings, quantum spins S would have mean-field and Curie–Weiss temperatures (S + 1)/S times as large as these classical ones.", "The remaining notes are on the crystal's structure and ground state.", "A partly filled 5f shell has several states in r²SCAN, and a calculation can end in one that is up to 0.1 eV per atom above the lowest, with another gap and another ranking of the magnetic orders.", "The ground state's moments on uranium are the spins alone, without the orbital moments that spin–orbit coupling brings. The real moments on uranium, and their order, may be quite different, or they may vanish.", "r²SCAN+rVV10 can choose the wrong magnetic order, or give one to a crystal that really has none."], "caution": "Some of these results are doubtful; see the notes after them.", "values": {"neel_temperature_K": null}, "structure": {"cell": {"a": 5.164}, "sites": [["Tl", "1a", 0, 0, 0], ["U", "1b", 0.5, 0.5, 0.5], ["S", "3c", 0, 0.5, 0.5]], "relaxed_in": "r²SCAN+rVV10", "starting_structure": "a calculated one, made by putting other elements into a structure from the Materials Project or the Crystallography Open Database and relaxing it with the learned potential PET-OMat"}, "ground_state": {"method": "r²SCAN+rVV10", "program": "dft", "energy_above_hull_meV_per_atom": 56, "magnetic_order": "antiferromagnetic"}, "notes_on_the_results": {"notes": ["Because of the f moments of U, none of the figures below is given as a value.", "In this calculation it is an insulator. Its spins are U 1.07 μB, with what they induce around them. Spin–orbit coupling is left out, and the functional describes the f moments of U badly, so what follows may be far from the truth.", "The chief couplings in meV, each with the first atom's number of such neighbours and how their spins lie: U–U −4.80 (6 at 5.16 Å, opposed), −0.05 (12 at 7.30 Å, parallel), −0.30 (6 at 10.33 Å, parallel).", "All of one atom's couplings add up to: U +27.3 meV. In such a sum each counts as positive where it favours this order. The model fades them out between 7 and 14 Å, and each sum is of the faded ones, though the chief couplings are given whole. In the model, parallel spins lie 29 meV per spin above this order, with the structure held.", "In the model this order is stable against every small turn, so no spiral, canting or other order lies lower.", "In a classical Monte Carlo (UppASD) it orders at 74 K, against 106 K in mean field. The Curie–Weiss temperature is −118 K for these classical spins.", "Magnons, by UppASD's linear spin-wave theory without anisotropy: their band is 52 meV wide, and long waves travel at 22 km/s.", "In our tests this response put near neighbours' couplings up to about 4 meV too far in favour of the order that it started from. With couplings as weak as these, that can decide whether the order is stable, and raise its temperature and its magnons' energies and speeds.", "The remaining notes are on the crystal's structure and ground state.", "r²SCAN puts the filled 5f levels of uranium too high and the empty ones too low, so the real gap may be much wider than r²SCAN's. The ground state leaves out spin–orbit coupling, which may narrow its gap."]}, "run_times": {"this_property": ["r²SCAN single point (10 atoms, 4×4×4 k-mesh, spin-polarised, light settings): 12 s on 4 vCPUs (Intel Xeon).", "r²SCAN single point with exchange couplings (10 atoms, 4×4×4 k-mesh, spin-polarised): 33 s on 16 vCPUs (AMD EPYC).", "UppASD, classical Heisenberg Monte Carlo temperature scan with the model's ground state and spin waves (2 spins and 80 couplings per cell, supercells of some thousands of spins): 18 s on 16 vCPUs (Intel Xeon).", "Together these used 14 vCPU-minutes."]}}